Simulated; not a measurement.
{"formula": "Os", "space_group": "P6_3/mmc", "property": "electron–phonon coupling and superconductivity", "method": {"name": "Harmonic phonons and their coupling to the electrons by linear response in r²SCAN, without spin–orbit coupling, and then the isotropic Eliashberg equations, with an assumed μ* of 0.13, the conventional value (arXiv:cond-mat/9604124), which we take at the phonons' root mean square energy", "program": "dft", "known_error": "In our tests on 39 superconductors it gave 0.3 to 5.5 times the measured transition temperature, and typically 1.3 times, on 20 its λ was typically 1.5 times the value inferred from experiment, and a few metals that hardly superconduct, or don't, got transitions of up to 12 K."}, "notes": ["The mesh of phonons stands for a supercell 13 Å wide. The electrons' smearing of 0.4 eV, with which the phonons were calculated, can hide a weak charge-density wave. For the sums over the Fermi surface, the phonons and their coupling were interpolated onto a much denser mesh.", "Spin–orbit coupling is left out, which may matter with Os.", "Our own script gets the gap at 0 K, which is Δ and not 2Δ, from the isotropic transition by Mitrović's fit, the coherence length from that gap, and the penetration depth from λ and the plasma energy, as means over directions for a crystal without defects."], "caution": "Some of these results are doubtful; see the notes after them.", "values": {"electron_phonon_coupling_lambda": 0.44, "three_lowest_branches_share_of_lambda_percent": 57, "most_strongly_coupled_share_of_the_zone_that_gives_half_of_lambda_percent": 35, "superconducting_temperature_K": 0.7, "superconducting_temperature_at_other_mu_star_K": {"0.10": 1.4, "0.16": 0.27}, "superconducting_temperature_anisotropic_K": 0.76, "superconducting_temperature_by_mcmillans_formula_K": 0.77, "superconducting_temperature_by_allen_and_dynes_formula_K": 0.78, "superconducting_gap_meV": 0.11, "london_penetration_depth_nm": 27, "coherence_length_nm": 1100, "sommerfeld_coefficient_with_phonon_enhancement_mJ_per_K2_per_mol_of_formula_units": 1.9, "states_of_both_spins_at_fermi_level_per_eV_per_atom": 0.57, "plasma_energy_eV": 8.6, "root_mean_square_fermi_speed_1e6_m_per_s": 0.83, "coupling_weighted_logarithmic_mean_phonon_energy_meV": 20, "coupling_weighted_root_mean_square_phonon_energy_meV": 21, "lambda_times_mean_square_phonon_energy_meV2": 190, "phonon_energy_below_which_half_of_lambda_lies_meV": 20, "highest_phonon_energy_meV": 28}, "measured": ["The measured resistivity is 8.1 μΩ cm, at 273 K (quoted by Wikipedia).", "The measured superconducting critical temperature is 0.7 K (quoted by Bose et al., arXiv:cond-mat/0207318, 2002).", "A measured resistivity includes scattering by defects, and in a magnet by spins.", "Measured: Sommerfeld coefficient 2.35 mJ/(K²·mol of atoms) (hcp).", "Measured: Sommerfeld coefficient 2.4 mJ/(K²·mol of atoms) (hex).", "Measured: electron–phonon coupling constant 0.382 (by McMillan's formula, from measured Tc and Debye temperature, Coulomb pseudopotential 0.122, McMillan equation).", "Measured: electron–phonon coupling constant 0.39 (by McMillan's formula, from Tc and Debye temperature, mu* = 0.13).", "Measured: superconducting temperature 0.66 K (hexagonal).", "Measured: superconducting temperature 0.655 K (hcp).", "Measured: superconducting temperature 0.65 K (hexagonal)."], "structure": {"cell": {"a": 2.738, "c": 4.316}, "sites": [["Os", "2c", "1/3", "2/3", 0.25]], "relaxed_in": "r²SCAN", "starting_structure": "a measured one from the Crystallography Open Database"}, "ground_state": {"method": "r²SCAN", "program": "dft", "energy_above_hull_meV_per_atom": 0, "magnetic_order": "none"}, "notes_on_the_results": {"notes": ["The anisotropic transition temperature is from equations that let the gap vary over the Fermi surface, and follow the density of states away from the Fermi level. At a quarter of that temperature, the middle 90% of the states at the Fermi level have gaps of 0.076 to 0.128 meV, a spread of 47% of their mean. With a transition under 1 K, that spread is unsure, and isn't among the values.", "With an eighth of the points on the mesh for the Fermi surface, λ comes out within 1%, and the transition within 0.1 K. The full mesh's density of states is within 3% of the converged one. The phonons' own mesh wasn't refined. The phonons were calculated directly at none of the wavevectors that would double the primitive cell, so an instability there could be missed."]}, "run_times": {"this_property": ["r²SCAN single point (2 atoms, 486 k-points): 3 s on 4 vCPUs (AMD EPYC).", "r²SCAN relaxation, 2 runs (2 atoms): 5 s (3,888 k-points, 5 steps) and 7 s (8,640 k-points, 4 steps) on 4 vCPUs (AMD EPYC).", "r²SCAN DFPT electron–phonon coupling with its ground state, Boltzmann resistivity and Eliashberg equations (2 atoms, 2,025 k-points, 75-point q-mesh, 38,400-point fine k- and q-mesh): 2.5 min on 16 vCPUs (AMD EPYC).", "Together these used 41 vCPU-minutes."]}}